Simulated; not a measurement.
{"defect": "a vacancy of N", "passivant": "O", "place": "1.0 Å into the Al₀.₂₅Ga₀.₇₅N from interface 1, the Ga face, (0001), of GaN under Al₀.₂₅Ga₀.₇₅N", "stack": "Al₀.₂₅Ga₀.₇₅N on GaN(0001)", "series": ["the passivants of one N vacancy (at N161, a vacancy of N) in a stack of Al₀.₂₅Ga₀.₇₅N on GaN(0001), by the passivant"], "model": "The clean cell has 320 atoms and is 12.7 × 11.0 Å in the plane. It repeats 13 Å of GaN and 13 Å of Al₀.₂₅Ga₀.₇₅N, with no vacuum. The cell is a coherent (0001) superlattice of 13 Å of GaN and 13 Å of Al₀.₂₅Ga₀.₇₅N, with GaN's r²SCAN lattice constant in the plane (a = 3.184 Å). The Al₀.₂₅Ga₀.₇₅N is stretched by 0.7%. An alloy is ordered, so that each site's four neighbours have their sublattice's mean composition, and its band edges differ somewhat from a random one's. The stack has no carriers to screen its interfaces' polarisation charges, so each layer has a field, and there is no electron gas. It was built from the ideal lattices, and r²SCAN relaxed its atoms and its period.", "method": "Plane-wave PAW DFT in our DFT code, with waves that fade out about a cutoff of 510 eV and end at 561, the one k-point (¼, ¼, ¼) and 0.01 eV of Gaussian smearing. The meta-GGA r²SCAN and the screened hybrid HSE06 each relaxed all the atoms, at a fixed lattice. The learned potential PET-MAD, which knows no charge, relaxed 86 starts of the bare defect and 52 with the passivant, and proposed their forms. Rough neutral single points, and then the relaxed states' orbitals, suggested which charges could be stable with the Fermi level between about -0.2 and 3.5 eV on HSE06's scale below. No charge past ±4 was tried, nor past ±2 in a cell that differs from the clean one only by an O atom or an added H. r²SCAN relaxed the likeliest forms, and any that were built by rule, with the charge +3, +2, +1, 0, −1, −2, −3 or −4 when bare and +1 or 0 with the passivant. In each charge that the bare defect or the passivated one held, it also relaxed any new form among the lowest two that another learned potential found from those forms and 32 or more distortions. For the bare and the passivated defect that search had two rounds, whose starts and forms are counted together, repeats included. The second had more and other distortions, and handed up to twice as many forms to r²SCAN. HSE06 relaxed the lowest of them, and further starts. Each charge's lowest state was then solved again with a free spin and a search for lower electronic states. A charge counts only if it stays at the defect, and its periodic images are removed by this study's own solution of Komsa and Pasquarello's model for layered dielectrics. The single points are only of the charges that HSE06 holds. So small a cell can't show a shallow level. A layer's band edges are calculated apart, in the same functional on a k-mesh, and lined up by the potential at its inner atoms. They are the bulk material's, and lack a thin layer's confinement, though a monolayer's are those of the lone sheet. A crystal's have r²SCAN's shift from spin–orbit coupling, which nothing else has, and a glass's lie in the tails of its bands. No energy has vibrations or temperature.", "known_errors": "Against 10 measured activation energies of H₂'s reaction with dangling bonds and of the H's loss, with zero-point terms, HSE06 was 0.35 eV off on average (16% of their size). That missed our marks, but beat predicting no change between like cases. The others' mean misses were: HISS 0.36 eV (17%), r²SCAN 0.39 eV (18%). At the Si and Ge of a channel, its barriers counted from H₂ in the gas were on average 0.33 eV too low (21%), and its energies to free an H atom 0.48 eV too high (18%). Some of the measured barriers count from H₂ dissolved in the oxide, which could move that first error by 0.1 eV (6%) either way. Those are all in Si, SiGe, SiC or SiO₂, and no other material's, passivant's or step's energy was checked. r²SCAN's anharmonic X–H stretches were on average 2.6% from 12 measured ones, some of them on free surfaces. That failed our check, as it did no better between like cases than predicting no change. Against 10 measured levels of dangling bonds at Si and SiC under SiO₂, HSE06 was 0.58 eV off on average (28% of the gap). That failed our check, as it did no better between like cases than predicting no change. On Si its +1/0 levels were on average 0.31 eV too low (28%), and its 0/−1 levels 0.13 eV too high (12%). On SiC those of a C adatom over a second-layer C, which may not be the measured centre, were 2.01 eV too high (62%). Against 46 measured levels of main-group defects in bulk crystals, placed in the middle of such stacks' channels, HSE06 gave a value for 43, and was 0.13 eV off on average (7% of the gap). That missed our marks, but beat predicting no change between like cases. Against 24 measured levels of transition metals placed likewise, HSE06 was 0.18 eV off on average (13% of the gap). That passed our check. Against 7 measured valence offsets of heterojunctions, HSE06 was 0.12 eV off on average (23% of their size). That missed our marks, but beat predicting no change between like cases. HSE06's isotropic hyperfine couplings were a median of 22% from 9 measured ones. That missed our marks, but beat predicting no change between like cases. A 4×4 k-mesh moved r²SCAN's formation energies of seven defects by up to 0.03 eV (about 1%) in a stack on Si that is 12 Å wide, and a Si vacancy's by 0.18 eV (about 5%) in one of 11 Å. The search for forms had one round unless the method says two, and it can miss a lower one, above all in a glass. After one round, a harder search put some charge over 0.1 eV lower in r²SCAN in 18 of 70 random defects, by 0.55 eV on average (19% of those formation energies) and up to 1.3. After two, a third round did so in 8 of 50 others, by 0.47 eV on average (23% of those formation energies) and up to 1.0. A state with fewer than two unpaired electrons had our DFT code's light search for lower electronic states, and its standard one lowered none of 180 such states. In 139 defects, VASP's r²SCAN levels on the same structures differed by 0.02 eV on average (0.8% of the first layer's HSE06 gap). In 73 cases drawn at random, a wider search from another seed found a passivated form over 0.1 eV lower in r²SCAN for 21, by up to 3.44 eV (74% of its binding energy). In 69 cases, VASP's r²SCAN binding energy on the same structures differed by 0.03 eV on average (0.5%).", "notes": ["With the passivant: None of the other charges that were tried gave HSE06 a deep level in that range. This cell can't show a shallow level."], "conventions": "Edges, levels and orbitals count from each functional's own valence edge of GaN, where that layer comes nearest to the bare defect. A built-in field makes that edge vary with depth, which moves any energy that changes the charge. A binding energy is what it takes to remove the passivant, and a reaction energy is negative where passivation gives energy off. An energy at an edge or at mid-gap has the Fermi level there in GaN, and each defect in its lowest held charge. Atoms keep their numbers in the clean stack, added ones follow those, and z runs across the layers. Each near atom is at its periodic image nearest the defect, so a bond may cross the cell's edge. An IAO charge is an atom's charge in our DFT code's intrinsic atomic orbitals.", "band_edges_eV": {"HSE06": {"GaN": {"valence": 0.0, "conduction": 3.21}, "Al₀.₂₅Ga₀.₇₅N": {"valence": -0.21, "conduction": 3.51}}, "HISS": {"GaN": {"valence": 0.0, "conduction": 4.06}, "Al₀.₂₅Ga₀.₇₅N": {"valence": -0.23, "conduction": 4.36}}, "TASK": {"GaN": {"valence": 0.0, "conduction": 3.11}, "Al₀.₂₅Ga₀.₇₅N": {"valence": -0.21, "conduction": 3.46}}, "r²SCAN": {"GaN": {"valence": 0.0, "conduction": 2.36}, "Al₀.₂₅Ga₀.₇₅N": {"valence": -0.2, "conduction": 2.69}}, "G₀W₀ from HSE06, in the bulk crystal, on HSE06's scale, with no like correction to the defect's levels": {"known_error": "G₀W₀'s edges aren't shown to be better than the hybrids'. It has no vertex terms or vibrations, its gap of Si is 1.41 eV, or 26% over the 1.12 measured at room temperature, and a start from r²SCAN made seven crystals' gaps 6 to 15% narrower.", "GaN": {"valence": -0.8, "conduction": 3.11}, "Al₀.₂₅Ga₀.₇₅N": {"valence": -1.04, "conduction": 3.44}}}, "binding_energy_eV": {"against a free O atom": {"with both in charge +1": {"HSE06": 7.85, "HISS": 8.14, "r²SCAN": 8.19}, "at the valence edge": {"HSE06": 6.91, "HISS": 6.33, "r²SCAN": 8.19}, "at mid-gap": {"HSE06": 7.85, "HISS": 8.14, "r²SCAN": 8.19}, "at the conduction edge": {"HSE06": 7.77, "HISS": 7.39, "r²SCAN": 8.19}}}, "reaction_energy_at_mid-gap_eV": {"exchanging atoms with O₂ molecules": {"HSE06": -5.14, "HISS": -5.61, "r²SCAN": -5.36}, "from H₂O, giving off H₂": {"HSE06": -2.52, "HISS": -2.85, "r²SCAN": -2.88}}, "effect on the gap of GaN": {"bare, it has a deep level in the gap; with the passivant, it has the charge +1 across the gap, as a fixed charge or an ionised donor": ["HSE06", "HISS"], "bare, it has the charge +1 across the gap, as a fixed charge or an ionised donor; with the passivant, it has the charge +1 across the gap, as a fixed charge or an ionised donor": ["r²SCAN"]}, "lowest_held_charges_as_the_Fermi_level_rises_through_that_gap": {"bare": {"HSE06": ["+3", "+1", "0", "−1"], "HISS": ["+3", "+1", "0", "−1"], "TASK": ["+1", "0", "−1"], "r²SCAN": ["+1"]}, "passivated": {"HSE06": ["+1"], "HISS": ["+1"], "r²SCAN": ["+1"]}}, "charge_transition_levels_eV": {"bare": {"+3/+2, which are never the lowest together in HSE06": {"HSE06": 0.52, "HISS": 0.94, "TASK": 0.08, "r²SCAN": -0.06}, "+3/+1": {"HSE06": 0.47, "HISS": 0.91, "TASK": 0.0, "r²SCAN": -0.08}, "+2/+1, which are never the lowest together in HSE06": {"HSE06": 0.42, "HISS": 0.87, "TASK": -0.09, "r²SCAN": -0.09}, "+1/0": {"HSE06": 3.14, "HISS": 3.65, "TASK": 2.73, "r²SCAN": 2.47}, "0/−1": {"HSE06": 3.2, "HISS": 3.7, "TASK": 2.77, "r²SCAN": 2.63}}, "passivated": "No deep level was found."}, "agreement_of_the_functionals": {"spread_of_the_binding_energy_at_mid-gap": "0.34 eV, or 4% of HSE06's binding energy", "all_give_the_reaction_with_the_elements_one_sign": true, "all_give_one_effect_on_the_gap": false}, "bare_at_mid-gap_in_HSE06": [{"charge": "+1", "net_spin_moment_mu_B": 0, "atoms": [{"atom": "Ga189", "bonds_angstrom": {"N205": 1.934, "N168": 1.937, "N170": 1.937}, "bond_angles_degrees": [109.7, 109.8, 113.1], "iao_charge": 0.69, "iao_charge_in_the_clean_stack": 0.85}, {"atom": "Ga185", "bonds_angstrom": {"N201": 1.935, "N165": 1.937, "N174": 1.937}, "bond_angles_degrees": [109.7, 109.7, 113.0], "iao_charge": 0.69, "iao_charge_in_the_clean_stack": 0.85}, {"atom": "Ga181", "bonds_angstrom": {"N197": 1.934, "N169": 1.936, "N176": 1.936}, "bond_angles_degrees": [109.8, 109.8, 113.2], "iao_charge": 0.69, "iao_charge_in_the_clean_stack": 0.85}, {"atom": "Ga145", "bonds_angstrom": {"N141": 1.921, "N137": 1.921, "N133": 1.922}, "bond_angles_degrees": [111.5, 111.5, 111.5], "iao_charge": 0.71, "iao_charge_in_the_clean_stack": 0.85}], "distances_across_the_defect_angstrom": {"Ga185–Ga145": 3.21, "Ga189–Ga145": 3.22, "Ga189–Ga185": 3.22, "Ga185–Ga181": 3.22, "Ga181–Ga145": 3.22, "Ga189–Ga181": 3.22}, "largest_move_of_a_host_atom_angstrom": {"within 5 Å": 0.03, "beyond": 0.01}, "localised_orbitals": [{"eV": -0.18, "spin": "both", "filling": 1.0, "share_on_the_near_atoms": 0.71, "largest_shares": {"Ga185": 0.1, "Ga181": 0.1, "Ga189": 0.1, "Ga145": 0.09}}, {"eV": 3.6, "spin": "both", "filling": 0.0, "share_on_the_near_atoms": 0.49, "largest_shares": {"Ga181": 0.15, "Ga185": 0.08, "Ga189": 0.04, "Ga145": 0.04}}, {"eV": 3.69, "spin": "both", "filling": 0.0, "share_on_the_near_atoms": 0.69, "largest_shares": {"Ga145": 0.22, "Ga185": 0.08, "Ga189": 0.07, "N133": 0.05}}, {"eV": 3.74, "spin": "both", "filling": 0.0, "share_on_the_near_atoms": 0.76, "largest_shares": {"Ga189": 0.22, "Ga185": 0.14, "Ga181": 0.07, "N168": 0.06}}], "included_correction_for_periodic_images_eV": 0.1}], "passivated_in_HSE06": [{"charge": "+1", "net_spin_moment_mu_B": 0, "atoms": [{"atom": "O321", "bonds_angstrom": {"Ga185": 2.027, "Ga181": 2.027, "Ga189": 2.028, "Ga145": 2.038}, "bond_angles_degrees": [109.2, 109.2, 109.3, 109.7, 109.7, 109.7], "iao_charge": -0.7}], "new_bonds_angstrom": {"Ga145–O321": 2.04, "Ga181–O321": 2.03, "Ga185–O321": 2.03, "Ga189–O321": 2.03}, "largest_move_of_a_host_atom_angstrom": {"within 5 Å": 0.1, "beyond": 0.01}, "included_correction_for_periodic_images_eV": 0.1, "near_atoms_angstrom": {"O321": [0.0, 0.0, 0.0], "Ga185": [0.0, -1.91, 0.67], "Ga181": [1.66, 0.96, 0.67], "Ga189": [-1.66, 0.96, 0.67], "Ga145": [0.0, 0.0, -2.04], "N141": [-1.59, 0.92, -2.56], "N197": [1.55, 0.9, 2.59], "N137": [0.0, -1.84, -2.56], "N205": [-1.55, 0.9, 2.59], "N133": [1.59, 0.92, -2.55], "N201": [0.0, -1.79, 2.59], "N174": [-1.62, -2.73, 0.02], "N170": [-3.17, -0.04, 0.02], "N168": [-1.55, 2.77, 0.02], "N176": [1.55, 2.77, 0.02], "N165": [1.62, -2.73, 0.02], "N169": [3.17, -0.04, 0.02]}}], "charges_tried_and_not_held_with_the_passivant": {"HSE06": {"0": "an electron lay in the stack's own empty states, wholly or in part"}, "r²SCAN": {"0": "an electron lay in the stack's own empty states, wholly or in part"}}, "run_times": ["r²SCAN relaxation in our DFT code, 13 runs (319 to 320 atoms): 90 to 402 s each on 16 vCPUs (AMD EPYC, Intel Xeon).", "search of the defect's forms with the learned potential PET-MAD, 4 runs (319 to 320 atoms): 197 to 612 s each on 16 vCPUs (AMD EPYC, Intel Xeon).", "r²SCAN single point with a search for lower states in our DFT code, 6 runs (319 to 320 atoms): 112 to 233 s each on 32 vCPUs (AMD EPYC).", "r²SCAN rough single points on the proposed forms in our DFT code, 12 runs (319 to 320 atoms): 75 to 356 s each on 16 vCPUs (AMD EPYC, AMD EPYC 9755, Intel Xeon).", "r²SCAN relaxation in our DFT code, 10 runs (319 atoms): 138 to 357 s each on 32 vCPUs (AMD EPYC).", "relaxations with a learned potential, and not DFT, 12 runs (319 to 320 atoms): 6 to 16 s each on one shared H100.", "HSE06 relaxation in our DFT code, 6 runs (319 to 320 atoms): 226 to 597 s each on 32 vCPUs (AMD EPYC, Intel Xeon).", "HSE06 single point with a search for lower states in our DFT code, 6 runs (319 to 320 atoms): 47 to 61 s each on one H200.", "HSE06 relaxation in our DFT code (319 atoms): 36 s on one H200.", "HISS single point with a search for lower states in our DFT code, 6 runs (319 to 320 atoms): 61 to 87 s each on one H200.", "TASK single point with a search for lower states in our DFT code, 6 runs (319 to 320 atoms): 136 to 503 s each on 32 vCPUs (AMD EPYC, Intel Xeon).", "r²SCAN relaxation in our DFT code, 6 runs (320 atoms): 12 to 15 s each on one H100.", "r²SCAN single point with a search for lower states in our DFT code (320 atoms): 15 s on one H100.", "HSE06 relaxation in our DFT code, 4 runs (320 atoms): 17 to 31 s each on one H100.", "HSE06 single point with a search for lower states in our DFT code (320 atoms): 52 s on one H100.", "HISS single point with a search for lower states in our DFT code (320 atoms): 66 s on one H100."]}